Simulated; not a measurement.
{"formula": "Fe5As", "space_group": "C2/m", "property": "electric field gradients and quadrupole couplings", "method": {"name": "r²SCAN", "program": "dft", "known_error": "In our tests on 74 crystals, none a known magnet or with a U, 83 quadrupole couplings lay typically 10% from the measured ones, but small ones can be far off, and in four salts with nearly degenerate d orbitals Fe's Mössbauer splittings were mostly 1.6 to 3 times too large."}, "notes": ["The gradients are for atoms at rest. Vzz is the tensor's principal value of largest size. A coupling is the size of eQVzz/h, for the isotope's tabulated quadrupole moment Q (Stone, IAEA, INDC(NDS)-0833, 2021). A site's number counts its element's sites in the structure's order.", "The gradients are those of the magnetic state, whose order, uneven filling of the orbitals or slight distortion can give a site a gradient or an asymmetry that the structure's symmetry forbids. Where it makes a site's atoms differ, the largest is given. An NQR line leaves out the hyperfine field of that order, which would split it.", "The remaining notes are on the crystal's structure and ground state.", "r²SCAN puts the magnetic metals Cr, Fe and Co too low in energy beside many of their compounds, so one that has been made can seem unstable, most of all where that element is among its competing phases.", "r²SCAN can give a metal moments that are too large, or that the real one lacks, and can choose the wrong order."], "caution": "Some of these results are doubtful; see the notes after them.", "structure": {"cell": {"a": 8.74, "b": 3.092, "c": 5.777, "beta": 108.7}, "sites": [["Fe", "2a", 0, 0, 0], ["Fe", "4i", 0.3338, 0, 0.163], ["Fe", "4i", 0.3272, 0, 0.6706], ["As", "2c", 0, 0, 0.5]], "relaxed_in": "r²SCAN", "starting_structure": "a calculated one from the Alexandria database"}, "values": {"sites": {"Fe1": {"Vzz_1e21_V_per_m2": 4.62, "asymmetry": 0.06}, "Fe2": {"Vzz_1e21_V_per_m2": -4.73, "asymmetry": 0.22}, "Fe3": {"Vzz_1e21_V_per_m2": -3.3, "asymmetry": 0.69}, "As": {"Vzz_1e21_V_per_m2": 1.3, "asymmetry": 0.9, "Vzz_axis": "at 62° to its shortest bond (to Fe)", "isotope": "75As", "quadrupole_coupling_size_MHz": 9.77, "highest_NQR_line_MHz": 5.51}}}, "ground_state": {"method": "r²SCAN", "program": "dft", "energy_above_hull_meV_per_atom": 47, "magnetic_order": "ferromagnetic"}, "notes_on_the_results": {"notes": ["By Löwdin's projections, As's p orbital along the axis of Vzz holds 1.35 electrons, and the two across it 1.31 each on average. These counts move charge from anions to cations, so they compare only between sites with like neighbours, and to about 0.03 electron. In our tests an imbalance of under 0.2 electron followed the gradient poorly.", "At Fe1, Fe2 and Fe3, a coarser mesh of k-points may change the gradient by up to a quarter, or by 0.04 × 10²¹ V/m² where it is small.", "Where the asymmetry is near 1, Vzz's sign and axis say little."]}, "run_times": {"this_property": ["r²SCAN single point with electric field gradients, 2 runs (6 atoms, spin-polarised): 53 s (2,904 k-points) and 4.4 min (5,408 k-points) on 16 vCPUs.", "r²SCAN single point (6 atoms, 1,280 k-points, spin-polarised): 27 s on 16 vCPUs (AMD EPYC).", "Together these used 91 vCPU-minutes."]}}